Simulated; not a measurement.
{"formula": "La2Ni3AgSn4", "space_group": "P-4m2", "property": "optical response and colour of a metal", "method": {"name": "r²SCAN", "program": "dft", "known_error": "In our tests on 21 metals, its reflectance near 633 nm missed the measured one by 4 percentage points in the median, but by 19 to 28 in copper, TiN and AuAl₂, and in an earlier test by 38 in VN."}, "notes": ["The spectrum is that of independent particles, without local fields or spin–orbit coupling. The free electrons' damping isn't calculated, but taken as 0.1 eV. The transitions between bands are smeared by 0.1 eV, and their lifetimes, which would smooth peaks and dips, are left out.", "A reflectance is a flat surface's at normal incidence, and the colour is that of its mirror reflection in daylight. They and ε are means over polarisations. The film is free-standing and has that mean ε, and the sunlight is AM1.5G. The sphere is far smaller than the wavelength, and a value for a range is a mean over photon energy. The dip is the lowest clear local minimum from 390 to 750 nm, and its place is only rough.", "r²SCAN misplaces the f levels of La, so the transitions from or to them are unreliable.", "The lowest plasmon is taken as the first energy at which ε₁ rises through zero with an ε₂ under 2, or under 5 if that zero is sharp. The strongest peak of energy loss can lie far higher. Over 8 eV ε₁ often grazes zero, so the plasmon can be many eV wide, and another zero could have counted. Its energy hasn't been tested against measurement."], "values": {"unscreened_plasma_energy_of_free_electrons_eV": 4.4, "least_unscreened_plasma_energy_over_polarisations_eV": 3.85, "polarisation_of_plasmon_and_onset": "across c", "lowest_plasmon_eV": 13.42, "interband_onset_eV": null, "reflectance_percent": {"450 nm": 40, "550 nm": 47, "633 nm": 48, "650 nm": 46}, "permittivity_at_633_nm": {"ε1": 1.4, "ε2": 16}, "dip_in_reflectance": {"wavelength_nm": 410, "reflectance_percent": 38}, "interband_ε2": {"0.5 eV": 50, "0.75 eV": 34, "1 eV": 22, "1.25 eV": 17, "1.5 eV": 16, "2 eV": 15, "3 eV": 10, "5 eV": 7.7}, "colour_CIELAB": {"L*": 74, "a*": -1, "b*": 7, "C*": 7}, "sunlight_absorbed_by_an_opaque_piece_percent": 46, "daylight_through_a_10_nm_film_percent": 33, "width_of_hyperbolic_range_eV": 0.0, "absorption_of_a_small_sphere_in_water_um2_per_um3": {"400 to 700 nm": 18, "700 to 1350 nm": 8.2}, "mean_interband_ε2_from_800_to_2500_nm": 26}, "structure": {"cell": {"a": 4.504, "c": 10.467}, "sites": [["La", "2g", 0, 0.5, 0.2492], ["Ni", "1a", 0, 0, 0], ["Ni", "2g", 0, 0.5, 0.6199], ["Ag", "1b", 0.5, 0.5, 0], ["Sn", "1c", 0.5, 0.5, 0.5], ["Sn", "1d", 0, 0, 0.5], ["Sn", "2g", 0, 0.5, 0.8604]], "relaxed_in": "r²SCAN", "starting_structure": "a calculated one from the Alexandria database"}, "ground_state": {"method": "r²SCAN", "program": "dft", "energy_above_hull_meV_per_atom": 34, "magnetic_order": "none"}, "notes_on_the_results": {"notes": ["The free electrons' plasma energy is 4.40 eV (4.7 across c and 3.9 along c). The plasmon is given for light polarised across c, where the crystal conducts best. That polarisation's ε₁ first rises through zero at 1.77 eV, but with an ε₂ of 15 that is too damped to count as a plasmon. The lowest zero that is sharp, or has little loss, is the plasmon at 13.42 eV.", "Up to 8 eV, the mean ε₂ of the transitions between bands has a local peak of 14 at 3.6 eV. For light polarised across c, the ε₂ of the transitions between bands is already over 1 at 0.3 eV, the lowest energy that is looked at, so no onset is given. A clear window, in which it stays under 1 just above the plasmon, is looked for only where the plasmon lies under 5 eV.", "At 633 nm, by axis, ε is 0.46 + 18i across c and 3.2 + 12i along c. Depending on the polarisation, it reflects 51% across c and 41% along c, a contrast of 11 points by the unrounded values.", "The absorption of a small sphere of it in water has no strong, clear peak between 0.5 and 5 eV, but rises to 60 μm² per μm³ by 5 eV. The sphere's plasmon needs ε₁ near −3.5 and a small ε₂.", "From 3.80 eV to 4.28 eV, ε₁ is negative for one polarisation and positive for another, and that is the widest of several such stretches. But to count as hyperbolic it has to be larger in size than ε₂ in both, and no such range is 0.05 eV wide. Within that stretch it comes nearest at 4.16 eV, where ε is −2.5 + 12i across c and 0.88 + 9.3i along c."]}, "run_times": {"this_property": ["r²SCAN single point with independent-particle optics (10 atoms, 294 k-points, 147-point k-mesh for the optics, 178 bands, k·p interpolation between the k-points): 96 s on 4 vCPUs (AMD EPYC)."]}}